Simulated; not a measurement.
{"formula": "Ti2WMoC3", "space_group": "Cm", "property": "orbital make-up of the electronic states", "method": {"name": "r²SCAN, with Löwdin's projections of the states", "program": "our DFT code", "known_error": "In our tests on 61 crystals, our DFT code and VASP agreed within 0.05 eV on a centre and 1 point on a share nine times in ten, but another choice of orbitals often changes a share by 10 to 60% of itself, and typically moves a centre by 0.1 eV, or by 0.3 for an early metal's d and 0.7 for a metal's p."}, "notes": ["Our DFT code projects the states on free atoms' orbitals, made orthogonal by Löwdin's method, and our own script averages over energy, so counts and shares are approximate.", "A shell's centre is the mean energy of the middle 80% of its filled states, over all its element's atoms, and its marks are the means around their 10% and 90% points. Its count includes its share of the bonds, so a formally empty shell has one too.", "Energies are from the Fermi level, and states are counted down to −17 eV. A shell may have gaps between its marks, so its centre is a mean and needn't be a level. Weight in a distant band can pull a mark far out, and the centre too.", "Densities of states are of both spins, and are converged to about 5%, except beside narrow peaks and in dips. Those at the Fermi level are averaged over about 0.1 eV, so beside a steep edge they take in its tail.", "The rest of the states lies in shells that aren't named, such as most elements' outer s, or in no orbital, as between the atoms. Most metals' empty p shells aren't projected on, so their neighbours' counts and shares take in part of that weight.", "These states are calculated without spin–orbit coupling, which would split W 5d."], "values": {"filled_shells": {"Ti 3d": {"electrons_per_atom": 2.8, "centre_eV": -3.28, "lower_mark_eV": null, "upper_mark_eV": -0.7}, "W 5d": {"electrons_per_atom": 4.8, "centre_eV": -3.72, "lower_mark_eV": null, "upper_mark_eV": -0.7}, "Mo 4d": {"electrons_per_atom": 5.1, "centre_eV": -3.45, "lower_mark_eV": null, "upper_mark_eV": -0.6}, "C 2p": {"electrons_per_atom": 3.3, "centre_eV": -4.54, "lower_mark_eV": -6.5, "upper_mark_eV": -2.4}}, "states_at_the_fermi_level_per_eV_per_atom": 0.34, "mean_states_per_eV_per_atom_in_ranges_from_the_fermi_level": {"−1.5 to 0 eV": 0.39, "−0.3 to 0 eV": 0.38, "0 to 0.3 eV": 0.33, "0 to 1.5 eV": 0.42}, "shares_at_the_fermi_level_percent": {"Mo 4d": 31, "Ti 3d": 27, "W 5d": 25, "C 2p": 12, "the rest": 4}, "states_at_the_fermi_level_per_eV_per_atom_of_its_element": {"Ti 3d": 0.32, "W 5d": 0.6, "Mo 4d": 0.74, "C 2p": 0.098}}, "structure": {"cell": {"a": 10.065, "b": 3.042, "c": 5.261, "beta": 101.35}, "sites": [["Ti", "2a", 0, 0, 0], ["Ti", "2a", 0.2511, 0, 0.7511], ["W", "2a", 0.4938, 0, 0.5103], ["Mo", "2a", 0.7559, 0, 0.2382], ["C", "2a", 0.3747, 0, 0.1217], ["C", "2a", 0.6249, 0, 0.8726], ["C", "2a", 0.8766, 0, 0.6293]], "relaxed_in": "r²SCAN", "starting_structure": "a calculated one from the Open Quantum Materials Database"}, "ground_state": {"method": "r²SCAN", "program": "our DFT code", "energy_above_hull_meV_per_atom": 52, "magnetic_order": "none"}, "notes_on_the_results": {"notes": ["Part of Ti 3d lies far down, among the s bands, which pull its lower mark down to −8.2 eV, so that isn't given as a value.", "Part of W 5d lies far down, among the s bands, which pull its lower mark down to −8.8 eV, so that isn't given as a value.", "Part of Mo 4d lies far down, among the s bands, which pull its lower mark down to −8.2 eV, so that isn't given as a value.", "Within 1.5 eV of the Fermi level the density of states, per eV and atom and averaged over about 0.1 eV, is highest (0.69) at the upper end of that range. Within 1.5 eV of the Fermi level it is lowest (0.27) at +0.60 eV."]}, "run_times": {"this_property": ["Our DFT code, r²SCAN single point with density of states (7 atoms, 1,008 k-points, 6,877-point k-mesh for the density of states): 48 s on 16 vCPUs (AMD EPYC)."]}}